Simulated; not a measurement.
{"formula": "Rb6AuBr5", "space_group": "C2/m", "property": "refractive index and optical absorption", "method": {"name": "r²SCAN+rVV10 by independent particles, moved to HSE06's gap, without excitons, local fields, phonons or spin–orbit coupling", "program": "dft", "known_error": "In our tests on 54 crystals with direct gaps over 1.2 eV, it missed the refractive index measured below the gap by 3% on average, while Abbe numbers were about a quarter too high, and absorption near the edge was often only half the measured."}, "notes": ["The onsets rest on HSE06's gap, which is too narrow in such halides, and leave out excitons, which lower a real edge and so take back part of that error. In our tests on five, that gap lay from 1.5 eV under the measured edge of absorption to 0.3 above it.", "Coordinates of k are in the reciprocal axes of the conventional cell.", "The remaining notes are on the crystal's structure and ground state.", "In our tests on compounds of Rh, Ir, Pd, Pt or Au with oxygen or a halogen, the gap in r²SCAN+rVV10 was typically 30 to 50% narrower than HSE06's, which may itself be too wide.", "With spin–orbit coupling a gap in r²SCAN+rVV10 is usually too narrow, so it needn't be nearer the real one than the gap without."], "caution": "Some of these results are doubtful; see the notes after them.", "structure": {"cell": {"a": 8.389, "b": 14.529, "c": 8.388, "beta": 109.47}, "sites": [["Rb", "4i", 0.2512, 0, 0.7492], ["Rb", "8j", 0.249, 0.3326, 0.7493], ["Au", "2a", 0, 0, 0], ["Br", "2d", 0, 0.5, 0.5], ["Br", "4g", 0, 0.3333, 0], ["Br", "4h", 0, 0.1662, 0.5]], "relaxed_in": "r²SCAN+rVV10", "starting_structure": "a calculated one from the Alexandria database"}, "values": {"refractive_index_at_long_wavelengths": 1.7, "electronic_permittivity": 2.88, "refractive_index_at_589_nm": 1.74, "birefringence_at_long_wavelengths": 0.0, "birefringence_at_589_nm": 0.0, "abbe_number": 21, "onset_of_direct_absorption_at_1_per_μm_eV": 4.52, "onset_above_band_gap_eV": 0.02, "onset_of_direct_absorption_at_10_per_μm_eV": 4.6, "direct_absorption_at_589_nm_per_μm": 0, "efficiency_of_an_ideal_solar_cell_0.5_μm_thick_by_direct_absorption_percent": 0.0}, "ground_state": {"method": "r²SCAN+rVV10", "program": "dft", "energy_above_hull_meV_per_atom": 23, "magnetic_order": "none"}, "notes_on_the_results": {"notes": ["Every transition is moved up by 0.30 eV, which makes the least direct gap 4.52 eV, as in HSE06. That is also its band gap, to within 0.02 eV.", "The transition across r²SCAN+rVV10's least direct gap, at the zone-boundary point k = (0, 0, 0.5), is allowed: its Kane energy 2|p|²/m is 2.44 eV, as a mean over polarisations.", "The polarisations' onsets lie close together: their spread, from where one reaches 1 per μm to where all do, is 0.06 eV.", "Up to 12 eV, the mean ε₂, smoothed by 0.1 eV, has peaks of 3.9 at 5.1 eV, 3.0 at 5.9 eV, 3.0 at 7.9 eV and 3.4 at 10.2 eV.", "Spin–orbit coupling, which is left out, narrows the least direct gap by 0.08 eV, and may move the onsets by as much."]}, "run_times": {"this_property": ["HSE06 single point with band energies (12 atoms, 18 k-points, bands at 8 k-points): 29 s on 16 vCPUs (Intel Xeon).", "r²SCAN+rVV10 single point with independent-particle optics (12 atoms, 36 k-points, 135 bands, k·p interpolation between the k-points): 92 s on 4 vCPUs (Intel Xeon).", "r²SCAN+rVV10 single point with independent-particle optics (12 atoms, 36 k-points, 1 k-point for the optics, 37 empty bands): 52 s on 4 vCPUs (Intel Xeon).", "Together these used 17 vCPU-minutes."]}}